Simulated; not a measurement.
{"property": "how strain changes a hop's barrier", "host": "orthorhombic Si2N2O", "formula": "Si2N2O", "defect": "an interstitial Mg", "symbol": "Mg_i", "method": "Plane-wave PAW DFT, in a supercell of 160 sites with one k-point away from Γ, Gaussian smearing of 0.01 eV and no symmetry, at 0 K and without vibrations, dispersion or spin–orbit coupling. The starts are the lowest form and the highest saddle of the lowest path for long-range travel that a search with elastic bands had found in r²SCAN, without strain and with an older build. r²SCAN relaxed the atoms to 0.005 eV/Å without strain, and to 0.01 at each strain of the series. The saddle, to twice those forces, came from a minimum-mode search that tested its curvature and order once but not its ends, and was mostly followed by relaxations across that mode and our own Newton steps along it. HSE06 and PBEsol each moved the atoms again, without strain. Each method has its own lattice and elastic constants, and its cutoff's middle is 570 eV in r²SCAN, 510 eV in HSE06 and 510 eV in PBEsol. Each relaxed cell was searched for lower electronic states. A strained one starts from the unstrained structure and magnetic order, so another form may come lower under strain. Dipoles come from the stress less the perfect supercell's, averaged over the defect's own symmetry. Charged formation energies have Kumagai and Oba's correction, with r²SCAN's static permittivity and its slope in the strain. Their dipoles take the band edge's own slope, in place of the program's estimated offset. A barrier is a plain difference of energies.", "known_error": "This kind missed its check against measurements. The main methods missed five measured migration volumes, all small, by 93% of their mean size on average. Only one was in a host with a gap, germanium, where r²SCAN has the right sign but over twice the size. No saddle's anisotropy was checked. A migration volume can depend on the supercell's size, mostly in oxides and Ge. In r²SCAN a larger supercell changed 13 of 77 migration volumes by over 10% and 0.5 Å³, with a median of 19% among those. Ten of them were among the 32 in oxides, and two among the five in Ge.", "definitions": "Strain and stress are positive in tension. The conventional cell's a lies along x and its b in the plane of x and y, and tensors are listed as xx, yy, zz, yz, xz and xy. The elastic dipole is minus the formation energy's slope in the strain, with the atoms' chemical potentials fixed. The relaxation volume is that energy's slope in the pressure, where 1 Å³ is 6.24 meV/GPa. It's the crystal's change of volume at a fixed number of sites. An atom's listed neighbours are only its nearest, and may leave out bonds that are over about a tenth longer. A charged defect's values depend on where its electrons go, and have the Fermi level tied to the valence band's top unless they name the conduction band. Where a strain splits either edge, dipoles and slopes take its mean. The barrier is the saddle's energy over the lowest form's, which needn't lie beside it, and leaves out the defect's formation. The migration dipole is the saddle's less the mean over the lowest form's orientations, and a positive migration volume means that pressure raises the barrier. Under biaxial strain the crystal is a film on the named plane with a free face, and under uniaxial stress a bar along the named direction with free sides, both by linear elasticity.", "notes": ["This charge needn't be the stable one at a given Fermi level.", "Without strain, one such path runs only along one line, or any equivalent one, and the search found none as low that spreads further."], "host_crystal": {"space_group": "Cmc2_1", "a_b_c_Å": {"r²SCAN": [8.885, 5.501, 4.856], "HSE06": [8.887, 5.506, 4.857], "PBEsol": [8.92, 5.517, 4.864]}, "volume_per_atom_Å3": {"r²SCAN": 11.87, "HSE06": 11.88, "PBEsol": 11.97}, "bulk_modulus_GPa": {"r²SCAN": 134, "HSE06": 143, "PBEsol": 123}, "elastic_constants_in_r²SCAN_GPa": {"C11": 322, "C12": 78, "C13": 51, "C22": 245, "C23": 31, "C33": 338, "C44": 144, "C55": 64, "C66": 79}, "band_gap_eV": {"r²SCAN": 5.63, "HSE06": 6.59, "PBEsol": 4.95}, "gap_under_pressure_meV_per_GPa": {"r²SCAN": 66.4, "HSE06": 57.8, "PBEsol": 64.8}}, "lowest_form": {"charge": 2, "net_spin_μB": 0, "structure_in_r²SCAN": {"point_group_within_0.1_Å": "m", "in_words": "One Mg lies between the sites, with 3 O at 2.14 to 2.36 Å and 2 N at 2.26 Å.", "nearest_atoms_Å": ["Mg 0.00 0.00 0.00", "O 0.00 2.14 0.03", "N -1.85 -1.21 -0.49", "N 1.84 -1.21 -0.49", "O 0.00 -0.76 2.14", "O 0.00 -0.68 -2.26"]}, "Bader_charges_and_volumes_in_r²SCAN": "Mg +1.76 e and 5.6 Å³; the perfect host's N -2.41 e and 17.5 Å³; the perfect host's O -1.70 e and 17.9 Å³; the perfect host's Si +3.26 e and 3.0 Å³", "elastic_dipole_eV": {"r²SCAN": [-11.6, -10.5, -10.5, 1.0, 0.0, 0.0], "HSE06": [-11.1, -9.7, -10.4, 1.0, 0.0, 0.0], "PBEsol": [-11.9, -10.3, -10.4, 0.9, 0.0, 0.0]}, "relaxation_volume_Å3": {"r²SCAN": -12.9, "HSE06": -11.5, "PBEsol": -14.0}, "relaxation_volume_with_the_Fermi_level_at_the_conduction_band_Å3": {"r²SCAN": 8.4, "HSE06": 7.0, "PBEsol": 6.8}}, "saddle": {"charge": 2, "net_spin_μB": 0, "structure_in_r²SCAN": {"point_group_within_0.1_Å": "m", "in_words": "One Mg lies between the sites, with 2 O at 1.93 to 1.99 Å.", "nearest_atoms_Å": ["Mg 0.00 0.00 0.00", "O 0.00 1.51 1.21", "O 0.00 -1.64 -1.13"]}, "Bader_charges_and_volumes_in_r²SCAN": "Mg +1.76 e and 6.1 Å³", "elastic_dipole_eV": {"r²SCAN": [-9.4, 2.4, -1.9, 2.4, 0.0, 0.0], "HSE06": [-9.3, 3.2, -1.6, 2.1, 0.0, 0.0], "PBEsol": [-9.8, 1.7, -2.2, 2.3, 0.0, 0.0]}, "relaxation_volume_Å3": {"r²SCAN": -2.5, "HSE06": -1.8, "PBEsol": -3.4}, "relaxation_volume_with_the_Fermi_level_at_the_conduction_band_Å3": {"r²SCAN": 18.8, "HSE06": 16.7, "PBEsol": 17.4}}, "hop": {"largest_moves_between_its_ends": "Mg by (0.0, 1.6, -2.4) Å", "barrier_eV": {"r²SCAN": 0.62, "HSE06": 0.56, "PBEsol": 0.62}, "migration_dipole_eV": {"r²SCAN": [2.1, 12.8, 8.6, 2.4, 0.0, 0.0], "HSE06": [1.8, 12.8, 8.8, 2.1, 0.0, 0.0], "PBEsol": [2.1, 12.0, 8.2, 2.3, 0.0, 0.0]}, "migration_volume_Å3": {"r²SCAN": 10.4, "HSE06": 9.7, "PBEsol": 10.6}, "slopes_of_the_barrier": {"meV_per_%_of_biaxial_strain": {"(0 0 1)": {"r²SCAN": -129, "HSE06": -121, "PBEsol": -120}}, "meV_per_%_of_strain_under_uniaxial_stress": {"[1 0 0]": {"r²SCAN": 28, "HSE06": 36, "PBEsol": 25}}}, "classical_rates_with_an_assumed_prefactor_of_1e13_per_s": {"at_400_°C": {"log10_of_hops_per_s": {"r²SCAN": 8.3, "HSE06": 8.8, "PBEsol": 8.4}, "factor_at_1_GPa_of_pressure": {"r²SCAN": 0.33, "HSE06": 0.35, "PBEsol": 0.32}, "range_of_the_methods_in_decades": 0.5}}}, "agreement_of_the_methods": "Each of the defect's volumes and slopes has 3 methods. Of the 7 that aren't close to zero, they agree on every sign, and their range is a median 18% of the largest size.", "series_in_r²SCAN": {"hydrostatic_pressure": {"volume_change_%": [-1.5, 0.0, 1.5], "pressure_GPa": [1.95, 0.0, -2.08], "lowest_form": {"mean_distance_from_Mg_to_its_3_nearest_O_Å": [2.234, 2.257, 2.28]}, "saddle": {"mean_distance_from_Mg_to_its_2_nearest_O_Å": [1.949, 1.962, 1.975]}, "barrier_eV": [0.755, 0.623, 0.496]}, "biaxial_strain_on_(0 0 1)": {"strain_%": [-2.0, -1.0, 0.0, 1.0, 2.0], "stress_GPa": [-6.44, -3.37, 0.0, 3.68, 7.53], "volume_change_per_unit_strain": 1.76, "lowest_form": {"mean_distance_from_Mg_to_its_3_nearest_O_Å": [2.21, 2.233, 2.257, 2.281, 2.306]}, "saddle": {"mean_distance_from_Mg_to_its_2_nearest_O_Å": [1.93, 1.947, 1.962, 1.976, 1.989]}, "barrier_eV": [0.898, 0.758, 0.623, 0.503, 0.403]}, "uniaxial_stress_along_[1 0 0]": {"strain_%": [-1.0, 0.0, 1.0], "stress_GPa": [-2.91, 0.0, 2.94], "volume_change_per_unit_strain": 0.57, "lowest_form": {"mean_distance_from_Mg_to_its_3_nearest_O_Å": [2.253, 2.257, 2.257]}, "saddle": {"mean_distance_from_Mg_to_its_2_nearest_O_Å": [1.963, 1.962, 1.96]}, "barrier_eV": [0.598, 0.623, 0.654]}}, "run_times": ["r²SCAN relaxation and search for lower states of the perfect supercell, in the DFT code (160 atoms): 101 s on 8 vCPUs (AMD EPYC).", "r²SCAN relaxation and search for lower states, in the DFT code (161 atoms): 198 s on 8 vCPUs (Intel Xeon).", "r²SCAN relaxations and searches for lower states under strain of the perfect supercell, in the DFT code, 3 runs (160 atoms): 156 to 574 s each on 8 vCPUs (AMD EPYC).", "r²SCAN relaxations and searches for lower states under strain, in the DFT code (161 atoms): 1,348 s on 8 vCPUs (Intel Xeon).", "r²SCAN saddle search and search for lower states, in the DFT code (161 atoms): 358 s on 8 vCPUs (AMD EPYC).", "r²SCAN saddle searches and searches for lower states under strain, in the DFT code (161 atoms): 795 s on 8 vCPUs (AMD EPYC).", "HSE06 relaxation and search for lower states of the perfect supercell, in the DFT code (160 atoms): 24 s on one H200.", "HSE06 relaxation and search for lower states, in the DFT code (161 atoms): 861 s on 8 vCPUs (AMD EPYC).", "HSE06 saddle search and search for lower states, in the DFT code (161 atoms): 2,026 s on 8 vCPUs (AMD EPYC 9755).", "PBEsol relaxation and search for lower states of the perfect supercell, in the DFT code (160 atoms): 53 s on 8 vCPUs (AMD EPYC).", "PBEsol relaxation and search for lower states, in the DFT code (161 atoms): 120 s on 8 vCPUs (Intel Xeon).", "PBEsol saddle search and search for lower states, in the DFT code (161 atoms): 249 s on 8 vCPUs (Intel Xeon)."]}